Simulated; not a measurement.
{"formula": "Ag4F3", "space_group": "Amm2", "property": "orbital make-up of the electronic states", "method": {"name": "r²SCAN, with Löwdin's projections of the states", "program": "our DFT code", "known_error": "In our tests on 61 crystals, our DFT code and VASP agreed within 0.05 eV on a centre and 1 point on a share nine times in ten, but another choice of orbitals often changes a share by 10 to 60% of itself, and typically moves a centre by 0.1 eV, or by 0.3 for an early metal's d and 0.7 for a metal's p."}, "notes": ["Our DFT code projects the states on free atoms' orbitals, made orthogonal by Löwdin's method, and our own script averages over energy, so counts and shares are approximate.", "A shell's centre is the mean energy of the middle 80% of its filled states, over all its element's atoms, and its marks are the means around their 10% and 90% points. Its count includes its share of the bonds, so a formally empty shell has one too.", "What a shell has below the lowest energy that is counted, as in the 2s bands of N, O and F, is left out, so its count can be short.", "Energies are from the Fermi level, and states are counted down to −12 eV. A shell may have gaps between its marks, so its centre is a mean and needn't be a level. Weight in a distant band can pull a mark far out, and the centre too.", "Densities of states are of both spins, and are converged to about 5%, except beside narrow peaks and in dips. Those at the Fermi level are averaged over about 0.1 eV, so beside a steep edge they take in its tail.", "The rest of the states lies in shells that aren't named, such as most elements' outer s, or in no orbital, as between the atoms. Most metals' empty p shells aren't projected on, so their neighbours' counts and shares take in part of that weight."], "caution": "The crystal's structure or ground state is in some doubt; see the notes after the results.", "values": {"filled_shells": {"Ag 4d": {"electrons_per_atom": 9.8, "centre_eV": -3.09, "lower_mark_eV": -5.1, "upper_mark_eV": -1.3}, "F 2p": {"electrons_per_atom": 5.7, "centre_eV": -4.24, "lower_mark_eV": -5.7, "upper_mark_eV": -1.6}}, "states_at_the_fermi_level_per_eV_per_atom": 0.24, "mean_states_per_eV_per_atom_in_ranges_from_the_fermi_level": {"−1.5 to 0 eV": 0.71, "−0.3 to 0 eV": 0.3, "0 to 0.3 eV": 0.18, "0 to 1.5 eV": 0.1}, "shares_at_the_fermi_level_percent": {"Ag 4d": 52, "F 2p": 27, "the rest": 21}, "states_at_the_fermi_level_per_eV_per_atom_of_its_element": {"Ag 4d": 0.22, "F 2p": 0.15}}, "structure": {"cell": {"a": 3.353, "b": 3.105, "c": 19.534}, "sites": [["Ag", "2a", 0, 0, 0], ["Ag", "2a", 0, 0, 0.2549], ["Ag", "2b", 0.5, 0, 0.4135], ["Ag", "2b", 0.5, 0, 0.5882], ["F", "2a", 0, 0, 0.1303], ["F", "2a", 0, 0, 0.8615], ["F", "2b", 0.5, 0, 0.7336]], "relaxed_in": "r²SCAN", "starting_structure": "a calculated one from the Alexandria database"}, "ground_state": {"method": "r²SCAN", "program": "our DFT code", "energy_above_hull_meV_per_atom": 72, "magnetic_order": "none", "kind_of_order_is_decided_in_this_method": false}, "notes_on_the_results": {"notes": ["Within 1.5 eV of the Fermi level the density of states, per eV and atom and averaged over about 0.1 eV, is highest (1.53) at the lower end of that range. Within 1.5 eV of the Fermi level it is lowest (0.072) at +1.30 eV.", "The remaining notes are on the crystal's structure and ground state.", "Another structure of this formula, one from our own calculations in space group Cm, lies 67 meV per atom below the crystal."]}, "run_times": {"this_property": ["Our DFT code, r²SCAN single point with density of states (7 atoms, 1,584 k-points, 8,820-point k-mesh for the density of states): 66 s on 16 vCPUs (AMD EPYC)."]}}